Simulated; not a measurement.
{"formula": "Cs3VCl6·4H2O", "space_group": "Immm", "property": "refractive index and optical absorption", "method": {"name": "r²SCAN+U by independent particles, moved to HSE06's gap, without excitons, local fields, phonons or spin–orbit coupling", "program": "dft", "known_error": "We have no test on magnets, and in our tests on 54 other crystals with direct gaps over 1.2 eV, it missed the refractive index measured below the gap by 3% on average."}, "notes": ["In a magnet one shift for all transitions is crude, and those within an ion's own shell, which colour many such crystals, are missing.", "The onsets share the error of HSE06's gap. In our tests on seven magnetic oxides of Ti or V, HSE06's gap was 0.9 to 2.2 eV wider than the measured one.", "Coordinates of k are in the reciprocal axes of the conventional cell.", "The remaining notes are on the crystal's structure and ground state.", "In our tests on five chlorides and bromides, the gap in r²SCAN with a U was up to 1.5 eV too narrow.", "r²SCAN+U can choose the wrong magnetic order, or give one to a crystal that really has none."], "caution": "Some of these results are doubtful; see the notes after them.", "values": {"refractive_index_at_long_wavelengths": 1.57, "electronic_permittivity": 2.46, "refractive_index_at_589_nm": 1.59, "refractive_index_at_589_nm_by_polarisation": {"along a": 1.57, "along b": 1.62, "along c": 1.57}, "birefringence_at_long_wavelengths": 0.047, "birefringence_at_589_nm": 0.05, "abbe_number": 51, "onset_of_direct_absorption_at_1_per_μm_eV": 6.1, "onset_above_band_gap_eV": 2.55, "onset_of_direct_absorption_at_10_per_μm_eV": 6.38, "direct_absorption_at_589_nm_per_μm": 0, "efficiency_of_an_ideal_solar_cell_0.5_μm_thick_by_direct_absorption_percent": 0.0}, "structure": {"cell": {"a": 6.054, "b": 8.387, "c": 17.791}, "sites": [["Cs", "2a", 0, 0, 0], ["Cs", "4j", 0.5, 0, 0.1862], ["V", "2c", 0.5, 0.5, 0], ["O", "8m", 0.2305, 0, 0.4201], ["H", "16o", 0.1992, 0.4047, 0.1023], ["Cl", "4h", 0, 0.2842, 0.5], ["Cl", "8l", 0, 0.2434, 0.1572]], "relaxed_in": "r²SCAN+U (U = 1 eV on V)", "starting_structure": "a calculated one from the Materials Project"}, "ground_state": {"method": "r²SCAN+U", "program": "dft", "energy_above_hull_meV_per_atom": 0, "magnetic_order": "ferromagnetic", "kind_of_order_is_decided_in_this_method": false}, "notes_on_the_results": {"notes": ["Every transition is moved up by 1.52 eV, which makes the least direct gap 3.57 eV, as in HSE06. That is also its band gap, to within 0.02 eV.", "The transition across r²SCAN+U's least direct gap, at the zone-boundary point k = (0, 0.5, 0.5), is forbidden or nearly so: its Kane energy 2|p|²/m is under 0.01 eV. No transition at that point up to 3.0 eV higher has a mean Kane energy of 1 eV.", "Direct absorption that is under 1 per μm, but can still matter in a thick piece, begins at the least direct gap of 3.57 eV.", "Some polarisation reaches 1 per μm at 5.34 eV, but from 5.53 to 6.09 eV none does, and only at 6.26 eV do they all. By axis, it is first reached at 5.34 eV along a, 6.25 eV along b and 5.37 eV along c. In between, the strongest absorption falls back to 0.08 per μm, at 5.62 eV.", "Up to 11 eV, the mean ε₂, smoothed by 0.1 eV, has peaks of 0.87 at 6.7 eV, 1.5 at 7.8 eV and 2.5 at 10.3 eV.", "A weaker band lies below the main absorption, and the onset at 1 per μm may be either's.", "The remaining notes are on the crystal's structure and ground state.", "The magnetic order is undecided, since the lowest states are too close to rank with confidence."]}, "run_times": {"this_property": ["HSE06 single point with band energies (22 atoms, 16 k-points, bands at 5 k-points, spin-polarised): 44 s on 16 vCPUs (Intel Xeon).", "r²SCAN+U single point with independent-particle optics (22 atoms, 128 k-points, 150 bands, k·p interpolation between the k-points, spin-polarised): 62 s on 16 vCPUs (AMD EPYC).", "r²SCAN+U single point with independent-particle optics (22 atoms, 128 k-points, 1 k-point for the optics, 41 empty bands, spin-polarised): 48 s on 16 vCPUs (Intel Xeon).", "Together these used 41 vCPU-minutes."]}}